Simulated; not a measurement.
{"film": "phosphosilicate glass with one P to eight Si", "gas": "O₂", "method": "Plane-wave PAW DFT in VASP 6.6.1, at Γ, in fixed periodic cells with one neutral molecule or atom of the gas. The learned potential PET-MAD-S 1.6, with D3, proposed the sites and paths, and chose the optimiser's steps. It knows no spin, so it was shown N₂ in place of O₂. The search can therefore miss places where O₂ takes an electron from the film or reacts with it. Any structure here was then relaxed on r²SCAN+rVV10's own forces, with a cutoff of 400 eV and VASP's standard PAW datasets for most non-metals. Those settings also gave the vibrations, and leave multiple bonds such as N₂'s about 1% too long. Energies are single points at those structures, with more accurate datasets and a cutoff of 600 eV, in r²SCAN+rVV10, rev-vdW-DF2, PBE0-D3(BJ) and r²SCAN. The last lacks long-range dispersion, and any of them may prefer another site or path than the first's. O₂ is held in its triplet. Energies have no zero-point or thermal term, unless they say so.", "cells": "The film is modelled by 5 periodic cells, with no surface, which were chosen from 12 for a low energy and a wide gap. Each was built from chosen groups, with no dangling bond, by Wooten, Winer and Weaire's bond switching on our own rough springs, at a chosen 2.2 g/cm³, so its chemistry is assumed, and a deposited film has more defects. The learned potential PET-MAD-S 1.6 then relaxed each, with or without a brief anneal, and kept whichever of 50 or more local disturbances lowered it, and r²SCAN+rVV10 relaxed it to zero stress. This case tried 5 of them, with their atoms relaxed again in VASP.", "check_against_measurements": "This case has no verdict of its own. r²SCAN+rVV10's medians, with zero-point energy, were compared with measurements by marks that were set beforehand. Plain, melt-quenched amorphous SiO₂ passes, against silica glass. For He, Ne, H₂, O₂, Ar and N₂ the barriers to diffusion are off by 0.11 eV (14%) on average, and the permeabilities, at 200 to 1,000 °C, by a factor of 5. With Kr too, the permeabilities' activation energies are off by 0.16 eV (19%). Ar's barriers are too high, and O₂'s and N₂'s too low. SiO₂ of ordinary density that was built by bond switching is too open: its permeabilities are about 30 times too high, and their activation energies just miss their mark of 25%. A looser set of four barriers to diffusion, whose real films may differ from these cells, is off by 44%, and misses its mark of 35%. He's in amorphous ZrSiO₄ is within 1%, and water's is too low by under 10% in SiO₂ and by about a quarter in porous SiCOH, but H₂'s in hydrogenated carbon is six times too high. Against membranes that probably have pores or defects, with no mark, the activation energies of He and H₂ in SiC:H are six to eight times too high, and in the most methylated SiCOH, He's is about 20% too high and CO₂'s a third of the measured one. So a deposited film may pass a gas far more easily than these cells do.", "known_errors": "These are of the barrier to permeation in r²SCAN+rVV10, with percentages of the values' mean size. A case's cells scatter by 0.42 eV (37%) on average, as a standard deviation, so a median of five is itself rough. In cells of 22 films, nearly all of light elements, eight k-points or single points in a second code (our DFT code) each moved it by under 0.01 eV (under 1%) on average. Relaxing at the final settings moved it by 0.02 eV (1%), mostly through one cell that fell by a fifth. In the learned potential, eight copies of the cell with one molecule lowered it by 0.04 eV (3%) on average, and by up to 0.12 eV, in the 20 that converged. A harder search from another seed gave the same value, to 0.03 eV, in 24 of 28 cells, a lower one in two, a higher one in one, and no path in one. ", "film_alone": {"atoms_in_a_cell": {"Si": 32, "P": 4, "O": 74}, "density_g_per_cm3": 2.31, "median_gap_at_Γ_eV": {"r²SCAN+rVV10": 5.77, "rev-vdW-DF2": 5.05, "PBE0-D3(BJ)": 7.79, "r²SCAN": 5.9}}, "definitions": "A cell's path is the lowest that was found on which the gas can go on without end, in any one direction, through the periodic film. A window is a narrow place between two voids, and a top is a maximum of the energy along a path. The barrier to permeation is the highest top's energy minus the free gas's, and is negative where the whole path lies below that. The barrier to diffusion is that top's energy minus the cell's lowest site's, for a gas that has come to equilibrium among the sites. The gas has to stay whole, with no new covalent bond, though it may bind to a metal's ion, and H₂O, NH₃, HF and H₂ to any cation. Nothing here includes pinholes, cracks, grain boundaries, pores wider than a cell or transport after a reaction, any of which can carry far more in a real film. The potential searched the windows, dropping any hop in which the gas reacts, and it alone shows that a path joins up. DFT converged those of its tops that could be the highest, and their rivals, and then relaxed to both sides of the highest. A ring is a loop of the film's bonds at that top. The gas is followed in straight lines from the top to the minima on both sides, and may cross the smallest ring well before or after the top, which counts only if that ring is still whole. A larger ring is also named if one was found around the gas at the top. A top's lowest vibration is taken for the one along the path, and is left out. The gas's vibrations are harmonic, with the film held. One whose force constant is negative or under 0.05 eV/Å² is listed as soft, and is raised to that wherever it's used. The film's strain energy is that of its atoms as they stand, with the gas taken away, minus the relaxed film's. Two of the film's atoms count as bonded up to 0.33 Å beyond their covalent radii's sum, but not a metal to a metal, Si or Ge, nor two cations that only share an edge. A bond is listed as broken or made only if their distance also changes by more than 0.5 Å.", "cells_with_a_value": 5, "median_barrier_to_permeation_eV": {"r²SCAN+rVV10": 0.54, "rev-vdW-DF2": 0.76, "PBE0-D3(BJ)": 0.77, "r²SCAN": 0.79}, "methods_with_dispersion_agree_on_that": {"on_the_sign": true, "spread_eV": 0.23, "as_a_percent_of_r²SCAN+rVV10's": 43}, "median_barrier_to_diffusion_eV": {"r²SCAN+rVV10": 0.83, "rev-vdW-DF2": 0.99, "PBE0-D3(BJ)": 0.95, "r²SCAN": 0.87}, "r²SCAN+rVV10's_medians_with_the_gas's_zero-point_energy_eV": {"permeation": 0.59, "diffusion": 0.86}, "rough_permeability": {"about": "By transition-state theory at each cell's highest top alone: (kT/h) × (q_top/q_gas) × exp(−E/kT) × L²/(3V) ÷ RT. E is the barrier to permeation with no zero-point energy, L the path's repeat and V the cell's volume. q_top is the partition function of the gas's vibrations there, less the lowest, and q_gas the free ideal gas's in a unit volume, both from the bottoms of their wells. Every method takes r²SCAN+rVV10's vibrations. For a dilute gas, the flux through a film is this times the difference in pressure, divided by the thickness. It leaves out other paths and tops, tunnelling, the film's own motion and any change in the film on heating. It's therefore uncertain by a power of ten at best, and by many where the barrier is high, the film is cold or the cells differ.", "median_log10_of_mol_per_m_s_Pa": {"25 °C": {"r²SCAN+rVV10": -25.4, "rev-vdW-DF2": -29.1, "PBE0-D3(BJ)": -29.4, "r²SCAN": -29.8}, "200 °C": {"r²SCAN+rVV10": -21.7, "rev-vdW-DF2": -24.0, "PBE0-D3(BJ)": -24.2, "r²SCAN": -24.5}, "400 °C": {"r²SCAN+rVV10": -19.8, "rev-vdW-DF2": -21.4, "PBE0-D3(BJ)": -21.6, "r²SCAN": -21.7}, "900 °C": {"r²SCAN+rVV10": -17.7, "rev-vdW-DF2": -18.5, "PBE0-D3(BJ)": -18.7, "r²SCAN": -18.8}}, "r²SCAN+rVV10's_in_each_cell": {"25 °C": [-29.0, -25.0, -28.1, -25.3, -25.4], "200 °C": [-23.8, -21.3, -23.3, -21.6, -21.7], "400 °C": [-21.1, -19.3, -20.8, -19.7, -19.8], "900 °C": [-18.3, -17.3, -18.2, -17.6, -17.7]}}, "by_cell": {"cell 1": {"search": "The potential tried 74 windows and relaxed 33 hops among 19 sites, in 28,152 force calls. The path repeats after 17.2 Å. DFT was run at 2 of its 4 tops, and at 3 of rival paths.", "highest_top": {"energy_above_the_free_gas_eV": {"r²SCAN+rVV10": 0.77, "rev-vdW-DF2": 0.9, "PBE0-D3(BJ)": 1.0, "r²SCAN": 1.03}, "r²SCAN+rVV10": {"it_is": "a converged saddle", "zero-point_energy_above_the_free_gas's_eV": 0.05, "gas's_wavenumbers_per_cm": [140, 170, 270, 280, 1620], "gas's_bonds_Å": [1.225], "nearest_contacts_Å": "O···O 2.48, O···O 2.58, O···O 2.63, O···O 2.82, O···O 2.85, O···O 2.86", "gas's_Bader_charge": -0.02, "gas's_share_of_its_free_spin": 0.98, "from_its_centre_to_the_untouched_film's_nearest_atom_Å": 1.99, "film's_largest_move_Å": "O 0.59", "film's_strain_energy_eV": 0.49, "film's_bonds_changed": "none", "gas's_atoms_from_its_centre_Å": "O 0.53 -0.07 -0.30; O -0.53 0.07 0.30", "film's_atoms_within_4_Å_of_that_centre": "O -0.46 2.20 -0.97; O 0.34 -2.26 1.06; O 0.72 -0.37 2.58; O -1.20 -2.24 -1.17; O -1.53 0.13 -2.36; Si -1.70 1.65 -1.83; Si -0.03 -3.00 -0.35; P 1.34 -1.75 2.14; O 2.03 2.35 -0.15; O 2.60 -1.35 1.31; Si 0.87 3.09 -1.00; Si -1.82 -1.46 -2.46; Si 1.19 1.14 2.98; O 0.13 2.28 2.55; O 1.24 -3.06 -1.35; O -3.05 1.66 -0.97; O 2.60 1.43 2.26; O -3.09 1.43 1.63"}}, "barrier_to_diffusion_eV": {"r²SCAN+rVV10": 1.08, "rev-vdW-DF2": 1.16, "PBE0-D3(BJ)": 1.22, "r²SCAN": 1.13}, "the_step_across_that_top_in_r²SCAN+rVV10": {"gas's_move_Å": 5.8, "film's_largest_move_Å": 0.2, "smallest_ring_found_that_the_gas_passes_through": "Si₆PO₇", "top_above_the_minima_on_its_two_sides,_at_the_relaxations'_settings_eV": [1.06, 0.85]}}, "cell 2": {"search": "The potential tried 72 windows and relaxed 28 hops among 24 sites, in 21,197 force calls. The path repeats after 11.4 Å. DFT was run at 1 of its 4 tops, and at 2 of rival paths.", "highest_top": {"energy_above_the_free_gas_eV": {"r²SCAN+rVV10": 0.53, "rev-vdW-DF2": 0.72, "PBE0-D3(BJ)": 0.66, "r²SCAN": 0.77}, "r²SCAN+rVV10": {"it_is": "a converged saddle", "zero-point_energy_above_the_free_gas's_eV": 0.04, "gas's_wavenumbers_per_cm": [80, 130, 240, 260, 1630], "gas's_bonds_Å": [1.224], "nearest_contacts_Å": "O···O 2.49, O···O 2.50, O···O 2.69, O···O 2.70, O···O 3.02, O···O 3.03", "gas's_Bader_charge": -0.03, "gas's_share_of_its_free_spin": 0.99, "from_its_centre_to_the_untouched_film's_nearest_atom_Å": 2.11, "film's_largest_move_Å": "O 0.49", "film's_strain_energy_eV": 0.32, "film's_bonds_changed": "none", "gas's_atoms_from_its_centre_Å": "O -0.44 -0.29 -0.32; O 0.44 0.29 0.32", "film's_atoms_within_4_Å_of_that_centre": "O 1.13 -2.17 0.09; O -0.89 1.95 -1.34; O -2.16 -1.20 1.54; O -0.31 2.70 1.28; O -2.45 1.37 1.39; Si -0.47 3.12 -0.28; O 0.95 -1.54 2.67; Si 0.84 -2.72 1.58; O -0.69 0.05 -3.31; Si -0.84 1.64 -2.92; Si -1.39 2.13 2.36; Si 2.15 -2.49 -1.11; Si -3.25 -0.02 1.42; O 3.02 -1.15 -1.47; O -0.76 1.13 3.48; O -0.64 -3.35 1.65; O 0.91 3.69 -0.85; Si -2.09 -2.75 1.93"}}, "barrier_to_diffusion_eV": {"r²SCAN+rVV10": 0.83, "rev-vdW-DF2": 0.99, "PBE0-D3(BJ)": 0.9, "r²SCAN": 0.87}, "the_step_across_that_top_in_r²SCAN+rVV10": {"gas's_move_Å": 7.5, "film's_largest_move_Å": 0.0, "smallest_ring_found_that_the_gas_passes_through": "Si₁₀PO₁₁", "top_above_the_minima_on_its_two_sides,_at_the_relaxations'_settings_eV": [0.86, 0.87]}}, "cell 3": {"search": "The potential tried 72 windows and relaxed 25 hops among 27 sites, in 25,451 force calls. The path repeats after 11.5 Å. DFT was run at 3 of its 4 tops, and at 0 of rival paths.", "highest_top": {"energy_above_the_free_gas_eV": {"r²SCAN+rVV10": 0.71, "rev-vdW-DF2": 0.81, "PBE0-D3(BJ)": 0.94, "r²SCAN": 0.98}, "r²SCAN+rVV10": {"zero-point_energy_above_the_free_gas's_eV": 0.05, "gas's_wavenumbers_per_cm": [100, 190, 230, 250, 1640], "gas's_bonds_Å": [1.222], "nearest_contacts_Å": "O···O 2.55, O···O 2.57, O···O 2.67, O···O 2.69, O···O 2.71, O···O 2.72", "gas's_Bader_charge": -0.04, "gas's_share_of_its_free_spin": 0.98, "from_its_centre_to_the_untouched_film's_nearest_atom_Å": 1.44, "film's_largest_move_Å": "O 1.71", "film's_strain_energy_eV": 0.51, "film's_bonds_changed": "none", "gas's_atoms_from_its_centre_Å": "O -0.51 0.29 0.16; O 0.51 -0.29 -0.16", "film's_atoms_within_4_Å_of_that_centre": "O -1.11 -0.50 -2.21; O 0.68 -0.58 2.54; O 0.59 2.56 1.09; O -1.86 -0.93 1.95; O -0.13 2.49 -1.38; O 2.56 0.68 1.24; P -0.19 -1.51 -2.71; O 0.36 -2.58 -1.72; Si -0.83 -0.34 3.04; O 2.48 0.96 -1.84; Si 2.18 2.25 1.15; Si -0.29 3.34 -0.03; Si 2.25 -0.24 2.55; O 1.14 -0.90 -3.32; O -1.11 1.22 3.27; Si 1.85 0.59 -3.33; Si -2.72 -2.23 1.59; O -1.85 3.42 0.42; Si -0.29 2.66 -2.96"}}, "barrier_to_diffusion_eV": {"r²SCAN+rVV10": 1.06, "rev-vdW-DF2": 1.13, "PBE0-D3(BJ)": 1.21, "r²SCAN": 1.12}, "the_step_across_that_top_in_r²SCAN+rVV10": {"gas's_move_Å": 3.5, "film's_largest_move_Å": 0.7, "smallest_ring_found_that_the_gas_passes_through": "Si₉O₉", "larger_ring_found_around_the_gas_at_the_top": "Si₉PO₁₀", "top_above_the_minima_on_its_two_sides,_at_the_relaxations'_settings_eV": [0.19, 0.23]}}, "cell 4": {"search": "The potential tried 71 windows and relaxed 13 hops among 17 sites, in 16,564 force calls. The path repeats after 11.9 Å. DFT was run at 1 of its 2 tops, and at 0 of rival paths.", "highest_top": {"energy_above_the_free_gas_eV": {"r²SCAN+rVV10": 0.54, "rev-vdW-DF2": 0.76, "PBE0-D3(BJ)": 0.72, "r²SCAN": 0.79}, "r²SCAN+rVV10": {"it_is": "a converged saddle", "zero-point_energy_above_the_free_gas's_eV": 0.05, "gas's_wavenumbers_per_cm": [140, 160, 240, 290, 1630], "gas's_bonds_Å": [1.224], "nearest_contacts_Å": "O···O 2.51, O···O 2.53, O···O 2.65, O···O 2.68, O···O 2.77, O···O 2.81", "gas's_Bader_charge": -0.04, "gas's_share_of_its_free_spin": 0.98, "from_its_centre_to_the_untouched_film's_nearest_atom_Å": 2.06, "film's_largest_move_Å": "O 0.48", "film's_strain_energy_eV": 0.29, "film's_bonds_changed": "none", "gas's_atoms_from_its_centre_Å": "O -0.35 0.39 0.32; O 0.35 -0.39 -0.32", "film's_atoms_within_4_Å_of_that_centre": "O 1.93 0.08 1.61; O -0.01 -1.89 1.83; O -1.14 -0.88 -2.27; O -0.12 1.51 -2.29; O 1.99 1.90 -0.20; Si -1.50 0.69 -2.28; O -2.54 1.01 -1.09; Si 1.52 -1.42 2.10; P 2.65 1.26 0.92; O -3.11 -0.53 1.04; Si -3.36 0.89 0.29; O 2.47 -2.44 1.27; Si -2.08 -2.16 -2.25; O -1.45 3.52 -0.23; O -2.98 2.11 1.29; O -1.48 -3.33 -1.35; Si -1.10 -2.88 2.52; O -0.78 3.10 2.38"}}, "barrier_to_diffusion_eV": {"r²SCAN+rVV10": 0.82, "rev-vdW-DF2": 0.93, "PBE0-D3(BJ)": 0.85, "r²SCAN": 0.83}, "the_step_across_that_top_in_r²SCAN+rVV10": {"gas's_move_Å": 6.9, "film's_largest_move_Å": 0.2, "smallest_ring_found_that_the_gas_passes_through": "Si₈O₈", "larger_ring_found_around_the_gas_at_the_top": "Si₉PO₁₀", "top_above_the_minima_on_its_two_sides,_at_the_relaxations'_settings_eV": [0.66, 0.83]}}, "cell 5": {"search": "The potential tried 71 windows and relaxed 37 hops among 30 sites, in 28,870 force calls. The path repeats after 11.6 Å. DFT was run at 1 of its 4 tops, and at 0 of rival paths.", "highest_top": {"energy_above_the_free_gas_eV": {"r²SCAN+rVV10": 0.53, "rev-vdW-DF2": 0.68, "PBE0-D3(BJ)": 0.77, "r²SCAN": 0.79}, "r²SCAN+rVV10": {"it_is": "a converged saddle", "zero-point_energy_above_the_free_gas's_eV": 0.05, "gas's_wavenumbers_per_cm": [160, 200, 250, 260, 1620], "gas's_bonds_Å": [1.225], "nearest_contacts_Å": "O···O 2.55, O···O 2.58, O···O 2.63, O···O 2.65, O···O 2.68, O···O 2.80", "gas's_Bader_charge": -0.05, "gas's_share_of_its_free_spin": 0.98, "from_its_centre_to_the_untouched_film's_nearest_atom_Å": 2.18, "film's_largest_move_Å": "O 0.48", "film's_strain_energy_eV": 0.29, "film's_bonds_changed": "none", "gas's_atoms_from_its_centre_Å": "O -0.55 -0.16 -0.20; O 0.55 0.16 0.20", "film's_atoms_within_4_Å_of_that_centre": "O -1.06 1.17 2.02; O -0.80 2.50 -0.34; O 0.09 -2.57 -0.76; O 1.74 -0.76 -1.90; O -0.36 -1.44 2.31; O -0.50 1.21 -2.46; Si 1.62 -2.16 -1.10; Si -1.02 2.57 1.26; Si -0.50 0.01 3.01; P -1.22 2.30 -1.82; O 2.50 -1.99 0.23; O 0.99 0.41 3.47; Si -1.22 -3.29 -1.35; O -2.50 -2.33 -1.60; O 0.24 3.44 1.81; Si 3.04 0.01 -2.47; O -2.79 2.18 -1.72"}}, "barrier_to_diffusion_eV": {"r²SCAN+rVV10": 0.81, "rev-vdW-DF2": 0.92, "PBE0-D3(BJ)": 0.95, "r²SCAN": 0.86}, "the_step_across_that_top_in_r²SCAN+rVV10": {"gas's_move_Å": 5.9, "film's_largest_move_Å": 0.1, "smallest_ring_found_that_the_gas_passes_through": "Si₈PO₉", "larger_ring_found_around_the_gas_at_the_top": "Si₉PO₁₀", "top_above_the_minima_on_its_two_sides,_at_the_relaxations'_settings_eV": [0.62, 0.82]}}}, "run_times": ["r²SCAN+rVV10 relaxation and vibrations of the free gas, in VASP (2 atoms): 442 s on 16 vCPUs (AMD EPYC).", "single points in r²SCAN+rVV10, then rev-vdW-DF2, then r²SCAN, then PBE0-D3(BJ), in VASP, 16 runs (2 to 112 atoms): 340 to 3,102 s each on 16 vCPUs (AMD EPYC, Intel Xeon).", "r²SCAN+rVV10 relaxation of the film alone, in VASP, 10 runs (110 atoms): 235 to 4,207 s each on 16 vCPUs (AMD EPYC, Intel Xeon).", "the search for sites and paths with the learned potential PET-MAD-S 1.6, 5 runs (112 atoms): 3,564 to 6,882 s each on 16 vCPUs (AMD EPYC).", "r²SCAN+rVV10 relaxation of the gas at a site, in VASP, 18 runs (112 atoms): 309 to 1,528 s each on 16 vCPUs (AMD EPYC, Intel Xeon).", "r²SCAN+rVV10 search for the saddle at a top, in VASP, 13 runs (112 atoms): 688 to 1,798 s each on 16 vCPUs (AMD EPYC, Intel Xeon).", "r²SCAN+rVV10 relaxations from both sides of the highest top, in VASP, 5 runs (112 atoms): 2,580 to 4,187 s each on 16 vCPUs (AMD EPYC).", "single points in r²SCAN+rVV10, in VASP, 10 runs (110 atoms): 172 to 721 s each on 16 vCPUs (AMD EPYC, Intel Xeon).", "r²SCAN+rVV10 vibrations of the gas in the held film, in VASP, 10 runs (112 atoms): 1,066 to 2,309 s each on 16 vCPUs (AMD EPYC, Intel Xeon)."]}